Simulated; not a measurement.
{"formula": "CsReOF6", "space_group": "P2_1/c", "property": "band gap under pressure", "method": {"name": "r²SCAN, from cells of slightly less and more volume with the shape and atoms relaxed, at 0 K", "program": "dft", "known_error": "In our tests of r²SCAN on nine mostly stiff crystals without moments, the gap's dE/d ln V was on average 1.0 eV from the measured one and its dE/dP 7 meV per GPa, though a soft crystal's error per GPa can be many times that."}, "notes": ["The slopes leave out spin–orbit coupling, which can change them.", "The remaining notes are on the crystal's structure and ground state.", "The gap of a halide in r²SCAN is typically 25 to 35% too narrow, by our tests.", "With spin–orbit coupling a gap in r²SCAN is usually too narrow, so it needn't be nearer the real one than the gap without."], "caution": "Some of these results are doubtful; see the notes after them.", "values": {"gap_slope_with_pressure_meV_per_GPa": 14.0, "gap_slope_with_log_volume_eV": -0.2, "least_direct_gap_slope_with_log_volume_eV": -0.12, "hydrostatic_bulk_modulus_GPa": 14.6}, "structure": {"cell": {"a": 8, "b": 7.17, "c": 10.706, "beta": 92.62}, "sites": [["Cs", "4e", 0.2134, 0.2325, 0.496], ["Re", "4e", 0.2809, 0.7069, 0.7464], ["O", "4e", 0.4195, 0.7335, 0.6349], ["F", "4e", 0.1095, 0.6123, 0.6328], ["F", "4e", 0.1239, 0.6673, 0.8754], ["F", "4e", 0.1435, 0.5901, 0.1915], ["F", "4e", 0.2949, 0.0606, 0.2437], ["F", "4e", 0.3502, 0.579, 0.3393], ["F", "4e", 0.4456, 0.6299, 0.87]], "relaxed_in": "r²SCAN", "starting_structure": "a calculated one from the Materials Project"}, "ground_state": {"method": "r²SCAN", "program": "dft", "energy_above_hull_meV_per_atom": 0, "band_gap_eV": 3.67, "band_gap_with_spin_orbit_eV": 3.53, "magnetic_order": "none"}, "notes_on_the_results": {"notes": ["With 2% less and more volume (steps of 0.02 in ln V), and the shape and atoms relaxed, the pressure changes by +0.32 and −0.27 GPa, which is a bulk modulus of 14.6 GPa. Each 1% of volume changes a by 0.20%, b by 0.53% and c by 0.27%, and the angles too.", "The r²SCAN gap changes by +2 meV when squeezed and by −6 meV when stretched, so dE/d ln V is −0.20 eV and dE/dP is 14.0 meV per GPa. The two sides differ, so that slope is rough.", "The least direct gap changes by +3 meV when squeezed and by −2 meV when stretched, so its dE/d ln V is −0.12 eV and its dE/dP is 8.3 meV per GPa.", "A slope of under 1 eV in the volume is within the method's error, so even its sign is unsure.", "The remaining notes are on the crystal's structure and ground state.", "The crystal's relaxation moved far from the starting structure.", "The ground state's band edges weren't searched for again with spin–orbit coupling, so its gap with that may be too wide."]}, "run_times": {"this_property": ["r²SCAN relaxation in a fixed cell, 7 runs (36 atoms, 72 k-points): from 26 s (3 steps) to 71 s (7 steps) on 16 vCPUs (AMD EPYC), summing to 5.8 min.", "r²SCAN single point with band energies, 3 runs (36 atoms, 18 k-points): from 17 s to 22 s (both of those: bands at 38 k-points) on 16 vCPUs (AMD EPYC), summing to 59 s.", "Together these used 1.8 vCPU-hours."]}}